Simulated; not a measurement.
{"film": "amorphous In–Zn oxide (In:Zn = 1:3)", "defect": "one added H", "method": "Plane-wave PAW DFT in VASP 6.6.1, with the potentials In_d, Ga_d_GW, Zn, O and H, at 450 eV, in a periodic amorphous cell of about 72 metal atoms, made self-consistent at the one k-point (¼, ¼, ¼). Each run begins with a rough one in PBEsol, which in a charged cell gives a BRMIX warning, as it starts from neutral atoms. Every run is a single point at a structure that r²SCAN relaxed in our DFT code, in a cell that a learned potential had quenched. A defect's structure is a minimum from a search about one site. It needn't be the lowest there, nor its charge the stable one. The cell has one defect for about 100 O, and a uniform background cancels any charge. Its O are matched to the perfect film's by the least movement, which also names any vacant site, and a distance from the defect is from the nearest of that site and its H. r²SCAN and LAK are meta-GGAs, and HSE06 is a screened hybrid. A quadrupole coupling, as NMR sees it, is C_Q = eQV_zz/h, where V_zz is the largest principal value in size of the electric field gradient at the nucleus, with the atoms at rest and no spin. η is that tensor's asymmetry, from 0 to 1, and near 1 the sign of C_Q means little. Q is 2.85783 for ²H, −25.58 for ¹⁷O, 772 for ¹¹⁵In, 107 for ⁷¹Ga and 122 for ⁶⁷Zn, in mb (Pyykkö, Mol. Phys. 116, 1328, 2018), the last good to 8%. The cores are frozen, so their polarisation is left out. The atoms described are any H, any hydroxyl's O, the nearest metal to any H on metal and, where electrons are trapped, the nearby metal or pair of metals whose spheres gain most s electrons in r²SCAN. Beside an H, those must also match the metals that hold the electrons in our DFT code. If that leaves no O or no metal, the most changed one is added, which is that within 4 Å whose 1s level the defect moves most, up or down. In, Ga and Zn count as bonded to O within 2.65, 2.35 and 2.5 Å, and to H within 2.45, 2.2 and 2.25, and H to O within 1.3.", "film's_making": "The film is modelled by 7 cubic, periodic and stoichiometric cells of 153 atoms, with no surface and no hydrogen of their own. A learned potential cooled each from a melt, at 30 K/ps from 1,900 to 700 K, at no pressure. Most compositions were cooled more slowly, but those like this one then tend to crystallise. 3 more of this film's cells were dropped for beginning to crystallise. r²SCAN relaxed the cells to zero pressure, though a cube keeps a shear stress of about 1 GPa, and aged them: it put a vacancy (neutral, and +2) or a proton at each O, or a hydride beside each metal atom, relaxed, undid that and relaxed again, and kept any form that was over 0.04 eV lower with no O–O or metal–metal bond. A wider search can still find lower ones. A sputtered or ALD film isn't made so, and its structure may differ.", "known_errors": "Against PySCF's r²SCAN with all electrons in 11 small molecules, the gradients at In, Ga and Zn were on average 10 to 12% too small with the usual potentials, and 2 to 4% with semicore ones, which free the next s and p shells. With either they were about 4% too small at O, and 3% too large at H. In four cells of amorphous InGaZnO₄, semicore potentials raised In's by 10%, Ga's by 9% and Zn's by 4%. No value here is corrected for that. In five defects' cells with the usual potentials, a cutoff of 600 eV or four k-points moved an element's in r²SCAN by under 1% on average. No larger cell was tried, and no second code has repeated a film.", "lab_check": "Against seven measured couplings of Zn, Ga and O in crystalline oxides and hydroxides, r²SCAN's median miss was 20%, which misses our bar of 15%, LAK's 20% and HSE06's 18%. r²SCAN's were 20 to 26% too small at three Ga, 43% at the one Zn, and up to 17% too large at three O. With semicore potentials, which we tried afterwards, its median miss was 18%. We found none at In or H, or in a film.", "series": "Quadrupole couplings: added H atoms in amorphous In–Zn oxide (In:Zn = 1:3)", "cell": {"name": "cell 6, site 133", "atoms_with_no_defect": "In18 Zn54 O81", "side_Å": 12.46, "film's_density_g/cm³": 6.03}, "charge": "+1", "hydrogen_is": "a hydroxyl", "atoms_within_4_Å_of_the_defect_or_described_below,_by_their_numbers_in_this_cell,_xyz_in_Å": "H 153: 0.00 0.00 0.00; O 87: 0.88 -0.38 0.30; O 133: -1.26 1.07 -0.20; Zn 29: 1.73 1.46 0.52; Zn 35: 0.31 -1.01 2.17; In 0: 1.22 -2.40 -0.53; O 121: -0.80 -2.43 -1.12; Zn 57: -1.34 1.33 -2.14; O 130: -0.92 0.28 2.78; O 105: 2.07 1.62 -1.50; O 88: -0.25 0.02 -3.14; Zn 58: -1.67 -2.70 0.63; In 16: -1.26 2.85 0.93; O 99: 0.07 -2.89 1.52; In 3: -3.24 0.52 0.19; O 144: 0.76 3.21 0.36; O 125: -2.84 -1.32 1.29; O 120: 2.16 1.43 2.37; Zn 31: -1.08 -1.72 -2.89; In 12: 1.88 0.18 -3.04; O 93: 2.30 -1.82 -2.55; Zn 40: 1.11 3.35 -1.67; O 142: 2.70 -2.74 0.94; O 103: -0.64 3.14 -2.39", "about_this_form": ["The film doesn't go back once this defect is undone, so its changes include a lasting rearrangement."], "nuclei": [{"nucleus": "²H of atom 153", "is": "a hydroxyl's H", "neighbours_(and_how_many_O_each_metal_has)": "nearest O at 1.005 and 1.66 Å; its O has Zn at 2.04 Å (4 O), Zn at 2.05 Å (4 O), In at 2.21 Å (6 O)", "C_Q_MHz": {"r²SCAN": 0.185, "LAK": 0.183, "HSE06": 0.186}, "η": {"r²SCAN": 0.03, "LAK": 0.04, "HSE06": 0.03}}, {"nucleus": "¹⁷O of atom 87", "is": "a hydroxyl's O", "neighbours_(and_how_many_O_each_metal_has)": "Zn at 2.04 Å (4 O), Zn at 2.05 Å (4 O), In at 2.21 Å (6 O); H at 1.005 Å", "from_the_defect_Å": 1.01, "in_the_perfect_film": "Zn at 1.96 Å (4 O), Zn at 2.05 Å (4 O), Zn at 2.09 Å (4 O), In at 2.16 Å (6 O)", "moved_from_there_Å": 0.92, "in_the_perfect_film_in_r²SCAN": {"C_Q_MHz": 2.86, "η": 0.45}, "C_Q_MHz": {"r²SCAN": -3.79, "LAK": -4.11, "HSE06": -3.85}, "η": {"r²SCAN": 0.49, "LAK": 0.41, "HSE06": 0.53}}, {"nucleus": "¹¹⁵In of atom 16", "is": "the most changed metal within 4 Å", "neighbours": "O at 2.11, 2.12, 2.13, 2.17 and 2.23 Å; nearest metal In at 3.15 Å", "from_the_defect_Å": 3.25, "in_the_perfect_film": "O at 2.11, 2.12, 2.13, 2.15 and 2.20 Å; nearest metal Zn at 3.11 Å", "moved_from_there_Å": 0.08, "in_the_perfect_film_in_r²SCAN": {"C_Q_MHz": 169, "η": 0.59}, "C_Q_MHz": {"r²SCAN": 202, "LAK": 200, "HSE06": 213}, "η": {"r²SCAN": 0.42, "LAK": 0.42, "HSE06": 0.42}}], "other_atoms_within_4_Å": {"columns": "the atom (and its neighbours), its distance from the defect in Å, C_Q in MHz in the perfect film in r²SCAN, the same here in r²SCAN, LAK and HSE06, and η here in r²SCAN", "rows": ["O 133 (In2Zn) 1.66 2.87 2.70 2.54 2.86 0.52", "Zn 29 (4 O) 2.32 37.8 32.5 33.1 32.8 0.50", "Zn 35 (4 O) 2.41 -22.6 26.3 26.8 26.6 0.57", "In 0 (6 O) 2.74 231 255 253 269 0.68", "O 121 (InZn3) 2.80 2.49 2.41 2.17 2.59 0.88", "Zn 57 (4 O) 2.86 11.5 11.3 11.6 11.5 0.42", "O 130 (Zn3) 2.94 4.61 -4.00 -3.80 -4.12 0.71", "O 105 (InZn3) 3.03 -2.15 -2.37 -2.22 -2.53 0.92", "O 88 (InZn3) 3.15 2.16 2.08 1.98 2.16 0.69", "Zn 58 (4 O) 3.23 -16.0 -15.1 -15.4 -15.8 0.69", "O 99 (InZn3) 3.27 -2.36 -3.06 -2.93 -3.08 0.74", "In 3 (5 O) 3.29 -184 -264 -261 -280 0.78", "O 144 (InZn3) 3.32 2.10 -2.44 -2.35 -2.58 0.53", "O 125 (InZn3) 3.39 2.06 2.36 2.31 2.42 0.40", "O 120 (Zn3, was Zn4) 3.51 3.10 4.07 3.75 4.23 0.59", "Zn 31 (4 O) 3.53 19.4 18.6 19.0 19.0 0.19", "In 12 (5 O) 3.58 92 62 62 68 0.87", "O 93 (In4) 3.89 1.97 2.26 2.10 2.42 0.59", "Zn 40 (4 O) 3.91 17.1 16.9 17.3 17.3 0.25", "O 142 (In3Zn) 3.96 3.64 -2.50 -2.41 -2.61 0.41", "O 103 (Zn4) 4.00 1.66 -1.76 -1.61 -1.82 0.82"]}, "run_times": ["r²SCAN ground state, with core levels and field gradients, in VASP, 2 runs (153 to 154 atoms): 481 to 536 s each on 16 vCPUs (AMD EPYC, Intel Xeon).", "LAK ground state, with core levels and field gradients, in VASP (154 atoms): 636 s on 16 vCPUs (Intel Xeon).", "HSE06 ground state, with core levels and field gradients, in VASP (154 atoms): 2,047 s on 16 vCPUs (Intel Xeon)."]}